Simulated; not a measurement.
{"formula": "TiOF2", "space_group": "P4/mmm", "property": "electric field gradients and quadrupole couplings", "method": {"name": "r²SCAN", "program": "dft", "known_error": "In our tests on 74 crystals, 83 quadrupole couplings of various elements lay typically 10% from the measured ones, and within 25% four times in five, though small ones can be far off."}, "notes": ["The gradients are for atoms at rest. Vzz is the tensor's principal value of largest size. A coupling is the size of eQVzz/h, for the isotope's tabulated quadrupole moment Q (Stone, IAEA, INDC(NDS)-0833, 2021).", "The remaining notes are on the crystal's structure and ground state.", "The gap of a halide in r²SCAN is typically 25 to 35% too narrow, by our tests."], "values": {"sites": {"Ti": {"Vzz_1e21_V_per_m2": -15.9, "asymmetry": 0.0, "Vzz_axis": "along c (towards a neighbouring O)", "isotope": "49Ti", "quadrupole_coupling_size_MHz": 95.0, "highest_NQR_line_MHz": 20.3}, "O": {"Vzz_1e21_V_per_m2": -0.75, "asymmetry": 0.0, "isotope": "17O", "quadrupole_coupling_size_MHz": 0.461, "highest_NQR_line_MHz": 0.138}, "F": {"Vzz_1e21_V_per_m2": 10.5, "asymmetry": 0.55}}}, "structure": {"cell": {"a": 3.904, "c": 3.664}, "sites": [["Ti", "1a", 0, 0, 0], ["O", "1b", 0, 0, 0.5], ["F", "2f", 0, 0.5, 0]], "relaxed_in": "r²SCAN", "starting_structure": "a calculated one from the Materials Project"}, "ground_state": {"method": "r²SCAN", "program": "dft", "energy_above_hull_meV_per_atom": 109, "magnetic_order": "none"}, "notes_on_the_results": {"notes": ["The remaining notes are on the crystal's structure and ground state.", "The crystal lies 109 meV per atom above another structure of this formula, one from our own calculations in space group P3_121."]}, "run_times": {"this_property": ["r²SCAN single point with electric field gradients (4 atoms, 640 k-points): 5 s on 4 vCPUs (Intel Xeon)."]}}